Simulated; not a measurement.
{"material": "amorphous SiO₂/largely crystalline HfO₂ with an oxide layer of 75% Sm and 25% Zr", "family": "dipole layers between amorphous silica and largely crystalline hafnia", "design": {"dopant": "Zr", "codopant": "Sm", "share": 75}, "added_cations_1e14_per_cm2": {"Sm": 5.44, "Zr": 1.81}, "method": "Learned potentials made this structure. NEP89 quenched the two films, and PET-MAD relaxed them, and then, with every mass set to 25 u, melted the middle of the stack at 5000 K, held it at 3200 K for 4.5 ps, cooled it to 1400 K in 9 ps and then to 100 K, and relaxed it. r²SCAN in our DFT code at 500 eV (PAW, Γ point, dipole correction) then relaxed it for up to 12 steps, towards 0.12 eV/Å. Atoms tagged 0 stayed where the potentials put them, and those tagged 2 moved as one body. The undoped stacks' and crystalline oxides' values were calculated beforehand in our DFT code, with the same PAW files. A threshold shift is the vacuum step of a blank, which is the same stack with a layer of HfO₂, less this stack's. The learned potential is poor for open 4f shells, so it melted Y in place of Sm, and only the DFT relaxation tells the two apart. There Sm is trivalent, with its 4f electrons held in the core, so their levels are left out of the gap.", "check_against_measurements": "This method missed its check: for six elements, differences between mean shifts were 0.32 V off, where 0.25 was allowed and predicting no change gives 0.44. That supports a large change's direction, and not its size. The other quantities are unchecked. No measured shift was compared for Sm. No measured shift was compared for Zr.", "limits": "There is no silicon channel, gate metal or fixed charge, and the layer was put at the interface by hand. The potentials have no explicit long-range electrostatics. PET-MAD's energies favour large dipoles more than r²SCAN's do, so it probably exaggerates differences between layers. The slab's free faces can set its gap. The melt's height is fixed by an assumed volume for each oxide, which the added thickness mostly repeats.", "note": "This is one small glass. Its step scatters from glass to glass by 0.6 to 1.2 V, depending on the layer, so only the mean of many is a prediction. A state's shares are as our DFT code divides it among the atoms, and another division would give other shares.", "caution": "Some of these results are doubtful; see the notes after them.", "zero_of_the_shifts": "The blank only adds HfO₂ to HfO₂, which should shift nothing, yet its vacuum step lies 0.26 ± 0.05 V from that of the stack with no layer, for an unknown cause. So the zero of these shifts is unsure by about that much, and those from the blank were mostly more negative than the measured ones.", "threshold_shift_of_all_cells_V": {"mean": -0.406, "standard_error": 0.067, "cells": 128, "mean_from_the_stack_with_no_layer": -0.142}, "r2SCAN": {"vacuum_step_hafnia_less_silica_eV": -1.079, "slab_gap_eV": 4.415, "highest_filled_state_shares": {"Si": 0.02, "O": 0.96, "Hf": 0.01, "Sm": 0.01, "Zr": 0.0}, "lowest_empty_state_shares": {"Si": 0.0, "O": 0.39, "Hf": 0.6, "Sm": 0.0, "Zr": 0.0}, "threshold_shift_V": -0.162, "largest_force_left_eV_per_angstrom": 0.108, "dopants": {"Sm": {"effective_coordination_number": 5.38, "oxygen_bond_angstrom": 2.308, "share_of_its_oxygens_on_Si": 0.38, "share_of_its_oxygens_on_Hf": 0.5}, "Zr": {"effective_coordination_number": 5.38, "oxygen_bond_angstrom": 2.081, "share_of_its_oxygens_on_Si": 0.45, "share_of_its_oxygens_on_Hf": 0.27}}, "Si_O_Si_bridges": 43, "oxygens_on_one_Si": 10, "O_O_bonds": 0}, "structure_from_the_learned_potentials": {"cell_angstrom": [10.5, 10.5, 29.0], "elements": "Si Si O O O O Si Si O Si Si Si O O Si O O O O O Si Si Si O Si Si O O Si Si O Si O O O O O Si Si O O O O O O O O O O O Si O Si O O O Si O O O Si O O O O O O O O Si Si O O O O O Hf Hf Hf O O O Hf O O O O O Hf O Hf O Hf O O O O Hf O O Hf O Hf Hf Hf O O Hf Hf O Hf O O O O O Hf O O O O O Hf Hf Hf O Hf O Hf O O O O O O Hf O O O O O Hf O Hf O O O Sm O O Sm Sm O Sm O Zr O O Sm Zr O O O Sm O", "tags": "111011101000100000101010100111110001000011100110010010100101111001100101112111111212122221212121122212221112112222121112212121122211112222221121111111111111111111111", "positions_angstrom": [[2.878, 0.982, 11.592], [8.218, 1.012, 9.075], [1.734, 6.017, 9.701], [2.651, 1.291, 7.054], [4.093, 0.146, 12.222], [7.313, 6.805, 12.454], [4.414, 9.035, 12.088], [8.625, 1.405, 5.944], [8.574, 9.1, 12.296], [2.862, 2.906, 6.984], [1.826, 6.92, 8.337], [10.411, 3.842, 5.895], [3.504, 4.636, 10.879], [6.499, 3.457, 7.218], [7.624, 4.631, 7.262], [4.256, 3.054, 6.063], [7.015, 5.874, 6.438], [8.949, 10.359, 5.522], [3.72, 8.248, 13.245], [7.37, 8.236, 5.396], [10.131, 3.969, 12.19], [3.783, 0.12, 7.092], [3.915, 3.456, 9.866], [3.461, 9.398, 6.06], [7.419, 8.203, 11.624], [7.291, 8.768, 8.602], [8.755, 1.414, 7.588], [0.652, 7.273, 14.282], [1.066, 5.762, 14.03], [6.976, 3.852, 9.783], [1.491, 5.127, 15.506], [2.004, 5.19, 11.094], [2.096, 7.242, 5.191], [6.136, 8.044, 7.712], [7.091, 1.838, 5.458], [3.415, 1.45, 14.882], [9.135, 4.276, 6.808], [0.604, 6.722, 5.678], [6.324, 7.329, 6.249], [3.176, 3.6, 8.443], [5.439, 3.477, 9.458], [9.41, 2.532, 12.375], [7.69, 2.4, 9.769], [7.843, 4.937, 8.826], [9.776, 2.42, 5.313], [7.465, 8.01, 10.026], [1.634, 8.43, 8.988], [1.421, 3.504, 6.478], [3.222, 7.095, 7.514], [9.144, 5.131, 11.659], [3.409, 7.758, 6.036], [8.639, 8.682, 7.643], [7.653, 5.23, 12.322], [4.869, 7.239, 5.527], [3.824, 8.54, 10.643], [10.0, 7.893, 5.414], [8.78, 8.806, 5.995], [1.993, 10.434, 10.652], [7.026, 10.352, 8.85], [6.723, 4.53, 11.215], [1.901, 1.333, 14.458], [6.058, 8.99, 12.134], [0.911, 3.96, 11.19], [5.224, 0.85, 6.867], [3.758, 9.966, 8.552], [1.784, 1.449, 12.741], [7.505, 4.333, 13.648], [0.204, 5.249, 5.058], [0.657, 6.54, 7.296], [2.784, 9.325, 9.672], [5.748, 2.313, 6.346], [9.33, 0.446, 10.07], [1.066, 4.01, 17.984], [6.397, 2.499, 20.259], [7.992, 2.543, 23.937], [9.122, 2.498, 20.145], [7.996, 5.804, 17.742], [5.177, 4.234, 19.751], [5.138, 8.011, 19.83], [3.824, 9.65, 19.892], [3.797, 1.138, 18.092], [2.742, 6.048, 23.93], [10.158, 7.675, 19.702], [10.434, 2.546, 23.88], [1.194, 0.723, 18.205], [7.994, 6.042, 23.932], [2.735, 9.547, 23.934], [10.387, 7.799, 21.923], [9.138, 7.795, 23.509], [8.319, 9.666, 16.295], [6.552, 9.543, 22.409], [1.166, 2.529, 20.233], [9.139, 0.792, 23.512], [1.037, 5.98, 20.182], [7.665, 4.29, 22.12], [3.249, 9.441, 16.682], [9.137, 9.54, 19.849], [3.886, 0.794, 23.51], [5.138, 0.793, 21.925], [7.667, 0.791, 22.123], [2.533, 2.598, 18.718], [5.138, 7.792, 21.923], [3.886, 7.796, 23.506], [3.888, 4.295, 23.511], [10.313, 0.726, 19.807], [6.4, 9.656, 20.303], [3.777, 7.395, 18.5], [1.302, 6.048, 22.403], [7.794, 9.6, 18.262], [5.907, 6.109, 20.196], [6.552, 6.042, 22.408], [7.666, 7.794, 22.121], [5.138, 4.294, 21.926], [10.389, 0.794, 21.924], [1.107, 9.551, 20.272], [10.435, 6.047, 23.877], [4.997, 7.661, 16.604], [5.554, 9.106, 15.348], [6.607, 4.164, 18.334], [2.416, 7.799, 22.115], [2.417, 0.798, 22.118], [3.901, 2.525, 20.182], [6.551, 2.54, 22.41], [7.761, 2.489, 18.671], [1.299, 9.548, 22.404], [6.472, 1.179, 14.575], [5.057, 0.821, 19.766], [10.43, 9.548, 23.879], [1.302, 2.547, 22.406], [2.741, 2.547, 23.935], [9.034, 5.856, 19.718], [6.435, 0.911, 18.139], [1.032, 7.936, 18.166], [6.422, 6.356, 16.679], [5.177, 9.543, 23.877], [9.139, 4.292, 23.507], [5.183, 2.543, 23.883], [5.184, 6.047, 23.883], [7.987, 9.544, 23.942], [2.417, 4.296, 22.12], [3.615, 4.378, 18.481], [10.296, 4.286, 19.78], [10.388, 4.293, 21.921], [2.368, 9.488, 18.487], [9.282, 5.662, 16.253], [3.464, 2.1, 10.626], [9.044, 0.902, 18.134], [9.985, 0.592, 16.074], [0.905, 2.292, 15.312], [9.114, 3.916, 18.042], [10.053, 0.32, 12.016], [2.268, 6.0, 17.615], [9.032, 0.599, 13.991], [4.843, 0.547, 16.154], [3.349, 6.826, 15.922], [7.947, 2.393, 14.091], [5.973, 8.69, 18.096], [1.932, 5.821, 12.596], [2.353, 8.458, 14.804], [10.342, 4.024, 16.204], [8.592, 7.717, 18.253], [10.497, 4.511, 13.714], [1.181, 10.368, 14.685], [7.386, 9.618, 14.313], [8.815, 2.591, 15.838]]}, "structure_after_r2SCAN": {"cell_angstrom": [10.5, 10.5, 29.0], "elements": "Si Si O O O O Si Si O Si Si Si O O Si O O O O O Si Si Si O Si Si O O Si Si O Si O O O O O Si Si O O O O O O O O O O O Si O Si O O O Si O O O Si O O O O O O O O Si Si O O O O O Hf Hf Hf O O O Hf O O O O O Hf O Hf O Hf O O O O Hf O O Hf O Hf Hf Hf O O Hf Hf O Hf O O O O O Hf O O O O O Hf Hf Hf O Hf O Hf O O O O O O Hf O O O O O Hf O Hf O O O Sm O O Sm Sm O Sm O Zr O O Sm Zr O O O Sm O", "tags": "111011101000100000101010100111110001000011100110010010100101111001100101112111111212122221212121122212221112112222121112212121122211112222221121111111111111111111111", "positions_angstrom": [[3.23, 0.965, 11.555], [8.234, 1.0, 9.068], [1.776, 5.946, 9.621], [2.651, 1.291, 7.054], [4.479, 0.108, 12.06], [7.654, 6.708, 12.447], [4.682, 8.975, 12.03], [8.625, 1.405, 5.944], [8.882, 8.967, 12.071], [2.862, 2.906, 6.984], [1.826, 6.92, 8.337], [10.411, 3.842, 5.895], [3.638, 4.664, 10.835], [6.499, 3.457, 7.218], [7.624, 4.631, 7.262], [4.256, 3.054, 6.063], [7.015, 5.874, 6.438], [8.949, 10.359, 5.522], [3.934, 8.291, 13.224], [7.37, 8.236, 5.396], [10.367, 3.882, 12.099], [3.783, 0.12, 7.092], [4.011, 3.478, 9.814], [3.461, 9.398, 6.06], [7.648, 8.076, 11.537], [7.291, 8.768, 8.602], [8.755, 1.414, 7.588], [0.617, 7.417, 14.018], [1.095, 5.905, 13.835], [7.047, 3.849, 9.806], [1.785, 5.446, 15.263], [2.131, 5.192, 11.012], [2.096, 7.242, 5.191], [6.136, 8.044, 7.712], [7.091, 1.838, 5.458], [4.051, 1.637, 14.9], [9.135, 4.276, 6.808], [0.604, 6.722, 5.678], [6.324, 7.329, 6.249], [3.176, 3.6, 8.443], [5.52, 3.574, 9.408], [9.752, 2.41, 12.284], [7.721, 2.376, 9.787], [7.843, 4.937, 8.826], [9.776, 2.42, 5.313], [7.564, 7.904, 9.941], [1.69, 8.399, 9.082], [1.421, 3.504, 6.478], [3.222, 7.095, 7.514], [9.33, 4.969, 11.518], [3.409, 7.758, 6.036], [8.639, 8.682, 7.643], [7.894, 5.103, 12.303], [4.869, 7.239, 5.527], [3.992, 8.467, 10.615], [10.0, 7.893, 5.414], [8.78, 8.806, 5.995], [2.214, 10.4, 10.732], [7.026, 10.352, 8.85], [6.838, 4.5, 11.256], [2.556, 1.397, 14.442], [6.296, 8.823, 12.042], [1.156, 3.881, 11.131], [5.224, 0.85, 6.867], [3.758, 9.966, 8.552], [2.309, 1.512, 12.771], [7.878, 4.157, 13.602], [0.204, 5.249, 5.058], [0.657, 6.54, 7.296], [2.909, 9.256, 9.708], [5.748, 2.313, 6.346], [9.414, 0.411, 9.952], [1.776, 3.906, 17.809], [7.203, 2.49, 20.15], [8.856, 2.53, 23.809], [9.922, 2.497, 20.026], [8.628, 5.786, 17.722], [5.943, 4.196, 19.635], [5.92, 7.986, 19.702], [4.626, 9.606, 19.888], [4.425, 0.926, 18.081], [3.606, 6.034, 23.803], [10.902, 7.661, 19.607], [11.297, 2.533, 23.752], [1.884, 0.706, 18.089], [8.858, 6.028, 23.804], [3.599, 9.534, 23.807], [11.251, 7.785, 21.795], [10.002, 7.782, 23.382], [9.034, 9.547, 16.327], [7.415, 9.53, 22.282], [1.985, 2.521, 20.119], [10.003, 0.779, 23.384], [1.863, 5.953, 20.008], [8.528, 4.276, 21.992], [3.939, 9.276, 16.592], [9.936, 9.503, 19.803], [4.749, 0.781, 23.382], [6.002, 0.78, 21.797], [8.531, 0.777, 21.996], [3.282, 2.542, 18.59], [6.002, 7.779, 21.795], [4.75, 7.782, 23.379], [4.752, 4.282, 23.384], [11.074, 0.7, 19.714], [7.231, 9.626, 20.167], [4.457, 7.404, 18.489], [2.166, 6.034, 22.276], [8.489, 9.569, 18.264], [6.73, 6.081, 20.022], [7.416, 6.028, 22.281], [8.53, 7.781, 21.994], [6.002, 4.28, 21.799], [11.253, 0.781, 21.796], [1.926, 9.556, 20.163], [11.298, 6.034, 23.749], [5.598, 7.629, 16.51], [6.183, 8.931, 15.16], [7.312, 4.103, 18.186], [3.28, 7.785, 21.988], [3.281, 0.784, 21.991], [4.701, 2.479, 20.031], [7.415, 2.527, 22.282], [8.514, 2.471, 18.547], [2.163, 9.534, 22.277], [7.136, 0.948, 14.453], [5.825, 0.78, 19.664], [11.294, 9.534, 23.752], [2.166, 2.533, 22.279], [3.604, 2.534, 23.808], [9.838, 5.823, 19.665], [7.128, 0.946, 18.022], [1.694, 8.0, 18.023], [7.054, 6.369, 16.712], [6.04, 9.53, 23.75], [10.003, 4.278, 23.38], [6.046, 2.53, 23.756], [6.048, 6.034, 23.755], [8.851, 9.53, 23.815], [3.28, 4.283, 21.992], [4.363, 4.314, 18.387], [11.069, 4.246, 19.666], [11.252, 4.279, 21.794], [3.171, 9.505, 18.442], [9.768, 5.646, 16.143], [3.68, 2.068, 10.516], [9.714, 0.835, 18.136], [10.692, 0.552, 16.064], [1.499, 2.384, 15.2], [9.837, 3.936, 17.958], [10.433, 0.167, 11.799], [2.916, 5.957, 17.641], [9.694, 0.466, 13.947], [5.517, 0.44, 16.02], [4.032, 6.651, 15.865], [8.508, 2.241, 14.066], [6.6, 8.783, 17.95], [1.984, 5.954, 12.426], [2.642, 8.194, 14.909], [10.911, 4.038, 16.09], [9.213, 7.679, 18.295], [10.708, 4.5, 13.614], [1.983, 10.395, 14.774], [8.175, 9.25, 14.316], [9.383, 2.542, 15.833]]}, "notes_on_the_results": {"known_limit": "Where our DFT code holds a lanthanide's 4f shell in the core, it uses pslibrary's PAW files with an added f projector. That projector was set by agreement with VASP, so a repeat in VASP isn't wholly independent. "}, "run_times": ["melt and quench of 2 cells with the learned potential PET-MAD, 64 runs (165 atoms): 2,221 to 6,675 s each on 4 vCPUs (AMD EPYC, Intel Xeon).", "r²SCAN relaxation in our DFT code, 128 runs (165 atoms): 161 to 1,222 s each on 16 vCPUs (AMD EPYC, Intel Xeon).", "HSE06 single point in our DFT code, 4 runs (165 atoms): 526 to 1,057 s each on 16 vCPUs (AMD EPYC, Intel Xeon)."]}